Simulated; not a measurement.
{"compound": "Ga(C8H11N2)2(Me)", "formula": "C17H25GaN4", "g_per_mol": 355.1, "ligands_with_charges_guessed_from_their_bond_lengths": {"C8H11N2": "CC(C)N=Cc1ccc[n-]1, bound by 2 N in the start", "Me": "[CH3-], bound by 1 C in the start"}, "crystal": "This packing is hypothetical. The start is the measured structure of Al(C8H11N2)2(Me) (at 96 K, Vidjayacoumar et al., 2010, doi:10.1021/cm101443x; COD 4000903), with its Al replaced by Ga. A real crystal of the compound, if there is one, may pack or join in another way, which would probably make it less volatile. As it's used here, it's in P2_1/c and is made of molecules, with 8 C17H25GaN4 in a primitive cell.", "method": "Plane-wave PAW DFT in VASP 6.6.1, at 520 eV, without spin–orbit coupling. rev-vdW-DF2 relaxed the crystal, with its cell and in its starting symmetry unless a mode at Γ proved clearly unstable, and the free molecule. r²SCAN-D4, r²SCAN+rVV10 and, in all but the dearest crystals, PBE0-D4 are single points on those structures. The compound is taken to stay this crystal and to evaporate whole: melting, other crystal forms, the loss of a ligand and decomposition weren't calculated, so a value doesn't show that it can be sublimed. Each molecule is in a cube that keeps it over 9 Å from its images, with a dipole correction. The crystal's k-mesh is 2×1×1 for its energies, in a primitive cell of 9.3×16.6×23.3 Å, and repeats over at least 10.5 Å for its relaxation. PBE0's exact exchange is cut off at 7 Å in both phases. No larger or smaller molecule was tried in the vapour. Its vibrations weren't calculated, so it has no vapour pressure, and the crystal's stability is untested.", "known_errors": ["In a check against measurements, rev-vdW-DF2 met our marks for enthalpies and temperatures, but missed our mark for changes between like compounds. They're mostly halides, carbonyls, cyclopentadienyls and β-diketonates, with no amide or alkoxide. Some vibrations, single points and gases' shapes were redone after its first scores.", "On 69 measured crystals the enthalpy's mean error was 13% in rev-vdW-DF2, 13% in r²SCAN-D4, 19% in r²SCAN+rVV10 and 11% in PBE0-D4, with biases of +8%, +3%, +17% and +3%. Part of that is the measurements', as two of one compound differ by 13% on average, in the 39 that have several. In rev-vdW-DF2 the change between 92 like pairs was off by 14 kJ/mol (81% of its mean size), with the right sign in 40 of the 53 changes of 10 kJ/mol or more.", "On 29, the kelvins at which a measured pressure is reached were off by 8%, 12%, 8% and 12%, in that order of methods, and the pressures by a mean 1.0, 1.6, 1.0 and 1.7 powers of ten. For the 16 metal-organics, hypothetical packings included, log10 of the calculated pressure over the measured one averaged +1.2, +1.9, +0.1 and +2.4, and 9 M(acac)3's entropies of sublimation were 12 to 20% too high, which r²SCAN+rVV10's high enthalpies offset.", "Hypothetical packings were off by 24% in 25 enthalpies and 15% in 6 temperatures, in rev-vdW-DF2. The worst temperature, ZrBr4's, was off by -44%.", "A second DFT program, our DFT code, repeated 44 early crystals' static energies on the same structures. It differed by a mean 1.5% in r²SCAN+rVV10, but was always lower in rev-vdW-DF2: by 4 to 7% for compounds with carbon, and by up to 18% for halides.", "In small crystals, 680 eV (six tested) or finer grids (five) moved the static energies by 0.6% at most. Another 3 Å on the least vacuum and the mesh's least repeat (eleven) moved them by up to 0.3%, or 2% in SbI3. A larger cell for the vibrations moved six crystals' entropies by up to 1.6%, and their lowest optical modes by up to 7%, but in 39 whose first cell had forces of over 0.04 eV/Å it moved the entropy by up to 6%, and in 17 of those a low mode by 10 to 58%. ", "For a random 30 early molecules of over 35 atoms, a longer search of the gas's shapes, from another seed, gained at most 0.6 kJ/mol (0.3% of the static energy). "], "spin": {"net_unpaired_electrons": "0", "about": "No other spin of the crystal's own molecule was calculated."}, "sublimation": [{"change": "Ga(C8H11N2)2(Me), crystal → Ga(C8H11N2)2(Me), gas", "static_energy_kJ_per_mol": {"rev-vdW-DF2": 132.6, "r²SCAN-D4": 127.1, "r²SCAN+rVV10": 139.1, "PBE0-D4": 125.6, "range": "13.5 kJ/mol, 10% of their mean size"}, "enthalpy_at_298_K_kJ_per_mol_guessed_as_2RT_less": {"rev-vdW-DF2": 127.6, "r²SCAN-D4": 122.1, "r²SCAN+rVV10": 134.1, "PBE0-D4": 120.7, "range": "13.4 kJ/mol, 11% of their mean size"}}], "parts_of_the_first_static_energy_kJ_per_mol": {"parting_the_rigid_molecules_in_rev-vdW-DF2": 138.3, "their_relaxing_in_the_gas_in_rev-vdW-DF2": -5.7, "the_D4_term_of_r²SCAN-D4": 79.6, "the_D4_term_of_PBE0-D4": 127.2}, "in_rev-vdW-DF2": {"mean_bonds_Å": {"relaxed_crystal": {"Ga–N": 2.081, "Ga–C": 1.976}, "gas": {"Ga–N": 2.095, "Ga–C": 1.972}}, "crystal": {"density_g_per_cm3": 1.341, "short_contacts_between_molecules_Å": {"C···H": 2.61, "H···H": 2.07, "N···H": 2.83, "Ga···C": 4.17}, "space_group": "P2_1/c", "hall_symbol": "-P 2ybc", "cell_Å_and_degrees": [23.281, 9.285, 16.605, 90.0, 101.514, 90.0], "fractional_sites": "Ga 0.8678 0.1979 0.1408; Ga 0.6312 0.5465 0.3210; N 0.8464 0.3964 0.1036; N 0.8840 0.1777 0.2619; N 0.9550 0.2932 0.1480; N 0.7805 0.1433 0.1627; N 0.6054 0.5575 0.2009; N 0.6512 0.3516 0.3633; N 0.7159 0.5785 0.2837; N 0.5461 0.4746 0.3391; C 0.8109 0.6154 0.0591; C 0.9136 0.1632 0.4000; C 0.8726 0.6251 0.0764; C 0.8556 0.1116 0.3803; C 0.7967 0.4733 0.0766; C 0.9293 0.2029 0.3257; C 0.8933 0.4881 0.1038; C 0.8383 0.1227 0.2945; C 0.9506 0.4282 0.1271; C 0.7837 0.1040 0.2386; C 0.0298 0.1786 0.0843; C 0.0603 0.3072 0.2207; C 0.6782 0.2310 0.1274; C 0.7028 0.9775 0.0902; C 0.0121 0.2197 0.1656; C 0.7247 0.1329 0.1027; C 0.8744 0.0417 0.0621; C 0.5640 0.5910 0.0670; C 0.6835 0.1287 0.4048; C 0.6237 0.6277 0.0772; C 0.6241 0.1369 0.4106; C 0.5546 0.5483 0.1445; C 0.6985 0.2629 0.3757; C 0.6482 0.6057 0.1604; C 0.6051 0.2756 0.3842; C 0.7065 0.6171 0.2071; C 0.5497 0.3465 0.3714; C 0.7944 0.7489 0.3457; C 0.8191 0.4986 0.3015; C 0.4813 0.6275 0.4049; C 0.4380 0.4678 0.2844; C 0.7750 0.5913 0.3355; C 0.4911 0.5576 0.3250; C 0.6406 0.7282 0.3838; H 0.7799 0.7002 0.0353; H 0.9411 0.1722 0.4610; H 0.8991 0.7191 0.0697; H 0.8291 0.0722 0.4229; H 0.7536 0.4245 0.0705; H 0.9704 0.2482 0.3155; H 0.9892 0.4961 0.1253; H 0.7458 0.0614 0.2614; H 0.9944 0.1194 0.0438; H 0.0692 0.1103 0.0957; H 0.0398 0.2767 0.0521; H 0.0452 0.3498 0.2750; H 0.0748 0.3986 0.1876; H 0.0986 0.2381 0.2430; H 0.6950 0.3409 0.1412; H 0.6642 0.1897 0.1828; H 0.6397 0.2375 0.0769; H 0.7363 0.9074 0.0723; H 0.6630 0.9731 0.0414; H 0.6914 0.9336 0.1467; H 0.0048 0.1193 0.1981; H 0.7341 0.1722 0.0438; H 0.8749 0.0891 0.0013; H 0.8376 0.9653 0.0563; H 0.9156 0.9818 0.0822; H 0.5310 0.5947 0.0105; H 0.7128 0.0371 0.4204; H 0.6471 0.6632 0.0304; H 0.5978 0.0534 0.4316; H 0.5142 0.5125 0.1618; H 0.7406 0.2983 0.3637; H 0.7416 0.6567 0.1771; H 0.5119 0.2914 0.3883; H 0.7617 0.8148 0.3685; H 0.8004 0.7940 0.2865; H 0.8364 0.7590 0.3897; H 0.8017 0.3898 0.2862; H 0.8603 0.4875 0.3470; H 0.8292 0.5462 0.2451; H 0.4658 0.5466 0.4444; H 0.4481 0.7131 0.3913; H 0.5221 0.6751 0.4397; H 0.4465 0.4113 0.2296; H 0.3998 0.5383 0.2646; H 0.4264 0.3866 0.3270; H 0.7712 0.5487 0.3965; H 0.4975 0.6450 0.2823; H 0.6016 0.7567 0.4083; H 0.6497 0.8157 0.3434; H 0.6784 0.7192 0.4354"}, "gas": {"Ga(C8H11N2)2(Me)": {"search": "The learned potential OrbMol-v2 relaxed 24 shaken starts, with any groups turned, and no other isomer tried. DFT relaxed the shape that it has in the crystal's start, and the potential's lowest. They ended within 0.3 kJ/mol.", "ligand_atoms_at_bonding_distance": "Ga has 1 C and 4 N", "dipole_D": 1.06, "structure_Å": "Ga 0.509 0.021 -0.246; N -0.761 1.516 -0.333; N -0.310 -1.298 0.969; N 1.199 1.243 1.494; N -0.640 -1.207 -1.680; C -2.440 3.015 -0.554; C -1.252 -2.585 2.575; C -1.704 3.373 0.588; C -1.672 -3.089 1.332; C -1.831 1.867 -1.087; C -0.424 -1.484 2.308; C -0.671 2.427 0.704; C -1.084 -2.268 0.356; C 0.389 2.252 1.632; C -1.207 -2.199 -1.058; C 2.986 -0.248 2.322; C 3.412 2.210 1.987; C -2.073 -1.260 -3.730; C 0.304 -2.131 -3.766; C 2.373 1.150 2.376; C -0.664 -1.116 -3.146; C 2.209 -0.070 -1.242; H -3.313 3.520 -0.959; H -1.514 -2.962 3.560; H -1.885 4.210 1.257; H -2.334 -3.931 1.147; H -2.115 1.289 -1.962; H 0.073 -0.822 3.012; H 0.514 2.984 2.447; H -1.780 -2.978 -1.581; H 2.256 -1.028 2.577; H 3.825 -0.317 3.030; H 3.374 -0.460 1.314; H 2.993 3.225 2.054; H 3.752 2.048 0.953; H 4.288 2.153 2.652; H -2.057 -1.045 -4.809; H -2.778 -0.565 -3.249; H -2.461 -2.282 -3.604; H 0.360 -1.996 -4.857; H -0.039 -3.159 -3.564; H 1.314 -2.018 -3.348; H 2.041 1.354 3.416; H -0.296 -0.102 -3.385; H 2.933 0.665 -0.868; H 2.032 0.132 -2.309; H 2.648 -1.076 -1.155"}}}, "run_times": ["r²SCAN single point on a molecule, to choose its spin, in VASP (47 atoms): 57 s on 16 vCPUs (Intel Xeon).", "rev-vdW-DF2 relaxation of a crystal and its cell in VASP (376 atoms): 10,283 s on 32 vCPUs (Intel Xeon).", "single points on a crystal, up to r²SCAN+rVV10, in VASP (376 atoms): 2,566 s on 32 vCPUs (AMD EPYC).", "single points on a crystal, up to PBE0, in VASP (376 atoms): 6,904 s on 32 vCPUs (AMD EPYC).", "rev-vdW-DF2 single point on a molecule in its crystal's shape, in VASP, 2 runs (47 atoms): 186 to 274 s each on 16 vCPUs (Intel Xeon).", "a search of a molecule's shapes, with the learned potential OrbMol-v2 (47 atoms): 137 s on 8 vCPUs (AMD EPYC).", "rev-vdW-DF2 relaxation of a molecule in VASP, 2 runs (47 atoms): 1,002 to 1,695 s each on 16 vCPUs (AMD EPYC).", "single points on a molecule, up to r²SCAN+rVV10, in VASP (47 atoms): 892 s on 16 vCPUs (AMD EPYC).", "single points on a molecule, up to PBE0, in VASP (47 atoms): 409 s on 16 vCPUs (AMD EPYC)."]}